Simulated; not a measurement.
{"material": "amorphous Ga₀.₇Si₀.₃O₁.₆₅ on 4H-SiC", "family": "amorphous insulators on GaN and silicon carbide", "design": {"channel": "4H-SiC", "host": "Ga", "guest": "Si", "share": 0.3, "nitrogen": 0}, "what": "one cell of amorphous Ga₀.₇Si₀.₃O₁.₆₅", "formula": "Ga32O76Si14", "method": "Quenched from the melt with the learned potential PET-MAD, which also gave the vibrations, and relaxed with its cell in r²SCAN (our DFT code). The gap with vibrations is from one snapshot, so its difference from the gap at rest is noisy. A gap is at Γ. It passes over one filled level for every 20 anions, and up to as many empty ones that are spread over fewer than ten atoms. The optical permittivity is from r²SCAN in VASP.", "check_against_measurements": {"summary": "Barriers for holes were compared with 18 photoemission values from three groups, mostly of simple oxides on GaN. A change of insulator within one group's values was 0.63 eV off, against 1.03 eV for predicting no change, but among the metal oxides alone it was hardly better than predicting no change. Barriers for electrons failed the same check (1.6 eV off, no better than no change), and oxynitrides, the interface's own dipole and the other properties are unchecked.", "properties": {"barrier for holes": {"bar": "missed, with an error in a change of 0.63 eV, where 0.5 was allowed and predicting no change gives 1.03", "least_change_taken_as_resolved": "0.65 eV"}}, "failed": {"barrier for electrons": "an error in a change of 1.63 eV, against a bar of 0.50 and 1.60 for predicting no change"}}, "known_limit": "Against 12 measured cases on GaN and SiC, ten of this method's conduction edges were within about 0.8 eV, as often high as low. MgO's was about 3 eV too low, and that of an oxide of Al and Ti 1.5 eV too high. So a change in the barrier for electrons between insulators was no better than predicting none.", "caveats": ["By our own rule, a cell is partly crystallised if its cations' strongest Bragg peak is over half a perfect crystal's. Glassy ones have 0.15 to 0.4 of it, and some lie between.", "The hybrid's gaps of these glasses can miss those of real films by about 2 eV either way. Silica's is 9.9 eV against a measured 8.9 (Afanas'ev and Stesmans, 2000), and MgO's barriers on GaN are 2.3 eV for holes and 0.1 for electrons, against a measured 1.2 and 2.8 (Supardan and colleagues, 2019)."], "quench_ps": 15.0, "partly_crystallised": false, "density_g_cm3": 3.732, "optical_permittivity_zz": 2.722, "gap_ev": {"r2scan": 3.309, "hse06": 4.495, "dielectric_dependent_pbe0": 6.463, "dielectric_dependent_pbe0_with_vibrations": 6.31}, "cations": {"Ga": {"anions_around": 4.156, "median_bond_angstrom": 1.861}, "Si": {"anions_around": 4.0, "median_bond_angstrom": 1.619}}, "largest_force_left_ev_angstrom": 0.037, "structure_from_learned_potential": {"lattice_angstrom": [[11.972, 0.0, 0.0], [0.0, 11.972, 0.0], [0.0, 0.0, 11.972]], "sites_fractional": [["O", 0.714, 0.4667, 0.5063], ["O", 0.4482, 0.5091, 0.9792], ["O", 0.7319, 0.4922, 0.7395], ["O", 0.0513, 0.9073, 0.5466], ["O", 0.9782, 0.8077, 0.9169], ["O", 0.7781, 0.8262, 0.2635], ["O", 0.2593, 0.1595, 0.1843], ["Si", 0.2737, 0.7064, 0.3161], ["O", 0.288, 0.3854, 0.6901], ["O", 0.0145, 0.4175, 0.8771], ["O", 0.903, 0.6023, 0.239], ["O", 0.5478, 0.0938, 0.5111], ["O", 0.4669, 0.6518, 0.4998], ["O", 0.4334, 0.8839, 0.6149], ["Ga", 0.6529, 0.8928, 0.32], ["O", 0.6285, 0.9006, 0.9414], ["Ga", 0.924, 0.8749, 0.4538], ["Ga", 0.5648, 0.9526, 0.5703], ["O", 0.0078, 0.8182, 0.1548], ["Si", 0.9194, 0.7457, 0.8173], ["O", 0.2098, 0.5791, 0.8264], ["Si", 0.4407, 0.8212, 0.1534], ["Si", 0.5307, 0.6058, 0.0187], ["Ga", 0.6486, 0.4229, 0.373], ["Ga", 0.8817, 0.4623, 0.798], ["O", 0.9267, 0.8228, 0.7007], ["Ga", 0.35, 0.9753, 0.7166], ["O", 0.8028, 0.7338, 0.0535], ["O", 0.3291, 0.8658, 0.8255], ["Ga", 0.9698, 0.2776, 0.9256], ["Ga", 0.1444, 0.0756, 0.8432], ["Ga", 0.8649, 0.8591, 0.1365], ["O", 0.0967, 0.1942, 0.9365], ["O", 0.0758, 0.2209, 0.3442], ["Si", 0.0124, 0.2108, 0.4616], ["Si", 0.4134, 0.5448, 0.427], ["Ga", 0.8922, 0.6054, 0.0875], ["O", 0.3295, 0.7885, 0.2244], ["O", 0.9887, 0.506, 0.4315], ["O", 0.8334, 0.9954, 0.0813], ["Si", 0.1514, 0.0095, 0.5171], ["O", 0.0331, 0.3205, 0.5369], ["Ga", 0.4358, 0.3866, 0.7423], ["O", 0.4712, 0.1201, 0.2416], ["Si", 0.7048, 0.4464, 0.1102], ["O", 0.5867, 0.8517, 0.4541], ["Ga", 0.0743, 0.7666, 0.0329], ["O", 0.2124, 0.7614, 0.9707], ["O", 0.8321, 0.1591, 0.2311], ["O", 0.5434, 0.8657, 0.2244], ["Ga", 0.6139, 0.7005, 0.4933], ["Ga", 0.7326, 0.2479, 0.9352], ["O", 0.6261, 0.268, 0.4099], ["Ga", 0.5669, 0.1387, 0.3548], ["Ga", 0.2445, 0.7331, 0.8058], ["O", 0.4502, 0.3013, 0.87], ["O", 0.2662, 0.7646, 0.4383], ["O", 0.6465, 0.3497, 0.024], ["O", 0.0446, 0.0031, 0.7577], ["Ga", 0.2165, 0.1635, 0.3429], ["O", 0.655, 0.7034, 0.6433], ["O", 0.1233, 0.7881, 0.7325], ["Ga", 0.6996, 0.7734, 0.9457], ["Ga", 0.081, 0.5532, 0.8948], ["O", 0.6056, 0.6501, 0.9069], ["O", 0.1811, 0.0011, 0.9794], ["O", 0.7916, 0.8587, 0.5225], ["O", 0.2825, 0.1096, 0.7911], ["Ga", 0.3314, 0.3347, 0.541], ["Ga", 0.027, 0.6204, 0.3403], ["O", 0.0214, 0.1042, 0.1415], ["O", 0.8202, 0.4779, 0.0446], ["O", 0.6646, 0.9477, 0.6928], ["O", 0.3086, 0.6746, 0.6709], ["O", 0.4255, 0.309, 0.1342], ["Si", 0.3962, 0.1775, 0.1445], ["O", 0.4934, 0.5215, 0.7256], ["O", 0.7144, 0.4086, 0.2371], ["Ga", 0.8107, 0.6885, 0.3286], ["O", 0.6213, 0.5534, 0.1049], ["Si", 0.7537, 0.4159, 0.621], ["O", 0.6431, 0.1438, 0.8865], ["O", 0.4003, 0.9175, 0.0699], ["Si", 0.8905, 0.1109, 0.1191], ["O", 0.0372, 0.6096, 0.0308], ["O", 0.7094, 0.2911, 0.6429], ["O", 0.8927, 0.4392, 0.6348], ["Si", 0.8323, 0.094, 0.3494], ["O", 0.6979, 0.0449, 0.3501], ["Ga", 0.483, 0.3653, 0.0086], ["O", 0.8397, 0.314, 0.8434], ["O", 0.1534, 0.6611, 0.2764], ["Ga", 0.4121, 0.1512, 0.8707], ["O", 0.4795, 0.0484, 0.777], ["Ga", 0.1523, 0.1167, 0.0762], ["O", 0.6796, 0.6367, 0.375], ["O", 0.7817, 0.7544, 0.8137], ["O", 0.9398, 0.7305, 0.4083], ["O", 0.4777, 0.7135, 0.0755], ["O", 0.3571, 0.5985, 0.3182], ["O", 0.3142, 0.2389, 0.4304], ["O", 0.8773, 0.1817, 0.4449], ["O", 0.3936, 0.1292, 0.0189], ["Ga", 0.7585, 0.8255, 0.6655], ["Ga", 0.2408, 0.5331, 0.6654], ["Ga", 0.3605, 0.7601, 0.5549], ["Ga", 0.6184, 0.0035, 0.8347], ["O", 0.0947, 0.5183, 0.6272], ["Ga", 0.5942, 0.2373, 0.5602], ["O", 0.2299, 0.9747, 0.619], ["O", 0.9464, 0.6108, 0.8137], ["Si", 0.0095, 0.4518, 0.5507], ["O", 0.5034, 0.4552, 0.394], ["O", 0.8647, 0.2083, 0.0223], ["O", 0.4664, 0.2969, 0.6168], ["Si", 0.0517, 0.8884, 0.6876], ["Ga", 0.6153, 0.5988, 0.7541], ["O", 0.2044, 0.0183, 0.3957], ["O", 0.9145, 0.9881, 0.3539], ["Ga", 0.2929, 0.894, 0.9734], ["O", 0.3179, 0.4889, 0.508], ["O", 0.0727, 0.1172, 0.5402]]}, "structure_after_r2scan": {"lattice_angstrom": [[12.144, -0.252, -0.049], [-0.252, 12.003, -0.135], [-0.049, -0.135, 11.731]], "sites_fractional": [["O", 0.706, 0.4685, 0.5117], ["O", 0.4559, 0.5061, 0.9768], ["O", 0.7324, 0.4919, 0.7465], ["O", 0.056, 0.9052, 0.5374], ["O", 0.9885, 0.8118, 0.9123], ["O", 0.7716, 0.8197, 0.2636], ["O", 0.2598, 0.1634, 0.1805], ["Si", 0.2656, 0.6975, 0.3148], ["O", 0.2904, 0.3868, 0.6964], ["O", 0.0111, 0.4199, 0.8826], ["O", 0.8965, 0.6021, 0.2392], ["O", 0.5507, 0.0893, 0.5095], ["O", 0.4619, 0.6492, 0.4936], ["O", 0.4337, 0.8808, 0.6121], ["Ga", 0.653, 0.8891, 0.3223], ["O", 0.6282, 0.9004, 0.948], ["Ga", 0.9236, 0.879, 0.449], ["Ga", 0.5662, 0.9514, 0.5741], ["O", 0.0119, 0.8266, 0.1621], ["Si", 0.9201, 0.7453, 0.8171], ["O", 0.2064, 0.5834, 0.832], ["Si", 0.4363, 0.8167, 0.1562], ["Si", 0.5359, 0.6074, 0.02], ["Ga", 0.6416, 0.4271, 0.372], ["Ga", 0.8769, 0.4608, 0.8071], ["O", 0.9352, 0.8066, 0.6923], ["Ga", 0.3508, 0.9758, 0.71], ["O", 0.8108, 0.7407, 0.0535], ["O", 0.3294, 0.8728, 0.8252], ["Ga", 0.9708, 0.2753, 0.9191], ["Ga", 0.1485, 0.0756, 0.8355], ["Ga", 0.8721, 0.8662, 0.1493], ["O", 0.0952, 0.1941, 0.9271], ["O", 0.0758, 0.2249, 0.3463], ["Si", 0.0152, 0.208, 0.4657], ["Si", 0.4057, 0.5385, 0.4205], ["Ga", 0.8927, 0.6136, 0.0848], ["O", 0.324, 0.7767, 0.2211], ["O", 0.9839, 0.5044, 0.4371], ["O", 0.8393, 0.9943, 0.0816], ["Si", 0.1533, 0.0102, 0.5088], ["O", 0.0287, 0.3188, 0.545], ["Ga", 0.4384, 0.3904, 0.744], ["O", 0.4683, 0.1168, 0.2399], ["Si", 0.7063, 0.4527, 0.1092], ["O", 0.5999, 0.8454, 0.4624], ["Ga", 0.0762, 0.776, 0.0364], ["O", 0.2115, 0.7708, 0.9726], ["O", 0.836, 0.1613, 0.2324], ["O", 0.5327, 0.8638, 0.2389], ["Ga", 0.6086, 0.6927, 0.4932], ["Ga", 0.7338, 0.2479, 0.9385], ["O", 0.6189, 0.2699, 0.4069], ["Ga", 0.5689, 0.1335, 0.3513], ["Ga", 0.2447, 0.7369, 0.8072], ["O", 0.4563, 0.3014, 0.8679], ["O", 0.2646, 0.7573, 0.4398], ["O", 0.6486, 0.3521, 0.023], ["O", 0.0503, 0.9952, 0.7499], ["Ga", 0.2109, 0.1644, 0.3379], ["O", 0.6627, 0.7017, 0.6417], ["O", 0.1372, 0.7888, 0.7155], ["Ga", 0.7056, 0.7812, 0.9502], ["Ga", 0.0778, 0.5579, 0.8985], ["O", 0.6118, 0.6538, 0.9093], ["O", 0.181, 0.0051, 0.9764], ["O", 0.8033, 0.8919, 0.5333], ["O", 0.287, 0.1095, 0.7873], ["Ga", 0.3293, 0.3316, 0.5437], ["Ga", 0.0164, 0.6212, 0.3468], ["O", 0.0235, 0.1153, 0.1396], ["O", 0.8172, 0.4859, 0.0372], ["O", 0.6623, 0.9441, 0.6994], ["O", 0.3146, 0.6699, 0.6768], ["O", 0.4319, 0.3072, 0.1362], ["Si", 0.3966, 0.1762, 0.1439], ["O", 0.5002, 0.5231, 0.7191], ["O", 0.7156, 0.4151, 0.2379], ["Ga", 0.8024, 0.6834, 0.327], ["O", 0.6254, 0.5576, 0.1074], ["Si", 0.7508, 0.4161, 0.624], ["O", 0.6377, 0.1419, 0.8992], ["O", 0.4025, 0.9149, 0.0749], ["Si", 0.8939, 0.1142, 0.1183], ["O", 0.0365, 0.6189, 0.035], ["O", 0.7047, 0.2908, 0.6438], ["O", 0.8887, 0.4385, 0.638], ["Si", 0.833, 0.0897, 0.3474], ["O", 0.6986, 0.0433, 0.3454], ["Ga", 0.489, 0.365, 0.0102], ["O", 0.8384, 0.3099, 0.8414], ["O", 0.1417, 0.6576, 0.2784], ["Ga", 0.4176, 0.1516, 0.8666], ["O", 0.4824, 0.0482, 0.7726], ["Ga", 0.1507, 0.1231, 0.0701], ["O", 0.6728, 0.6279, 0.3728], ["O", 0.7865, 0.7652, 0.8152], ["O", 0.9278, 0.7298, 0.4149], ["O", 0.4801, 0.7115, 0.0779], ["O", 0.341, 0.5876, 0.3144], ["O", 0.3114, 0.2318, 0.4326], ["O", 0.8824, 0.17, 0.4511], ["O", 0.3919, 0.1249, 0.0154], ["Ga", 0.761, 0.8316, 0.665], ["Ga", 0.2403, 0.53, 0.6728], ["Ga", 0.3604, 0.753, 0.5561], ["Ga", 0.6139, 0.0018, 0.8408], ["O", 0.0947, 0.5155, 0.6352], ["Ga", 0.5875, 0.2379, 0.5594], ["O", 0.2409, 0.9823, 0.6031], ["O", 0.9409, 0.6107, 0.8202], ["Si", 0.0057, 0.4495, 0.5568], ["O", 0.4973, 0.4561, 0.3833], ["O", 0.867, 0.2077, 0.0202], ["O", 0.4631, 0.296, 0.6169], ["Si", 0.0554, 0.8791, 0.6793], ["Ga", 0.6226, 0.5996, 0.7552], ["O", 0.1913, 0.0173, 0.3796], ["O", 0.91, 0.9829, 0.3378], ["Ga", 0.2942, 0.9052, 0.9753], ["O", 0.3157, 0.4815, 0.5068], ["O", 0.0796, 0.1172, 0.5401]]}, "run_times": ["r²SCAN and HSE06 on the channel's crystal in our DFT code (8 atoms): 8 s on 16 vCPUs (Intel Xeon).", "melt, quench and vibrations of the glass with PET-MAD, 6 runs (122 atoms): 1,129 to 1,487 s each on 4 vCPUs (Intel Xeon).", "r²SCAN relaxation of the glass in our DFT code, 6 runs (122 atoms): 143 to 1,063 s each on 16 vCPUs (AMD EPYC, Intel Xeon).", "levels of the glass in our DFT code, once with HSE06 and twice with dielectric-dependent PBE0, 6 runs (122 atoms): 358 to 1,308 s each on 16 vCPUs (AMD EPYC, Intel Xeon).", "melt and quench of the insulator on the channel with PET-MAD, 10 runs (294 atoms): 701 to 1,653 s each on 16 vCPUs (AMD EPYC, Intel Xeon).", "r²SCAN relaxation of the stack in our DFT code, 10 runs (390 atoms): 196 to 499 s each on 16 vCPUs (AMD EPYC, Intel Xeon)."]}